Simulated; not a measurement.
{"formula": "YPtAuZn", "space_group": "R3m", "property": "plasma frequency and Fermi velocity", "method": {"name": "r²SCAN", "program": "The DFT code and BoltzTraP2 26.3.1", "known_error": "In our tests on 28 metals, its plasma frequencies missed the measured ones by 13% in the median and were mostly too high, most of all in the magnets Fe and FeSn, at 1.7 and 2.6 times the measured."}, "notes": ["BoltzTraP2 interpolated the bands from 280 irreducible k-points. The sums over the Fermi surface are at 300 K, without spin–orbit coupling. The plasma frequency is Drude's, unscreened. All electrons are taken to have one mean free path λ, which isn't calculated. Correlations that make electrons heavier are left out."], "structure": {"cell": {"a": 4.436, "c": 13.709}, "sites": [["Y", "3a", 0, 0, 0], ["Pt", "3a", 0, 0, 0.2159], ["Au", "3a", 0, 0, 0.7822], ["Zn", "3a", 0, 0, 0.5219]], "relaxed_in": "r²SCAN", "starting_structure": "a calculated one from the Alexandria database"}, "values": {"plasma_frequency_eV": 5.85, "rms_fermi_velocity_1e5_m_per_s": 7.42, "resistivity_times_mean_free_path_1e-16_ohm_m2": 11.6, "lowest_plasma_frequency_eV": 4.15, "highest_plasma_frequency_eV": 6.53, "resistivity_times_mean_free_path_along_best_axis_1e-16_ohm_m2": 9.7, "resistivity_times_mean_free_path_along_worst_axis_1e-16_ohm_m2": 19.1}, "ground_state": {"method": "r²SCAN", "program": "dft", "energy_above_hull_meV_per_atom": 71, "magnetic_order": "none"}, "notes_on_the_results": {"notes": ["The plasma frequency is 6.53 eV in the ab plane and 4.15 along c, with a root mean square of 5.85. On their own k-mesh, these sums have 0.46 states per eV and atom at the Fermi level.", "The resistivity times λ is 9.70 × 10⁻¹⁶ Ω m² in the ab plane and 19.1 along c, with a harmonic mean of 11.6."]}, "run_times": {"this_property": ["r²SCAN single point with band energies, 3 runs (4 atoms, 675 k-points): from 15 s (bands at 146 k-points) to 27 s (bands at 320 k-points) on 4 vCPUs (AMD EPYC), summing to 60 s.", "BoltzTraP2, band interpolation and Boltzmann transport, 2 runs (4 atoms, 4 bands): 9 s (146 irreducible k-points) and 9 s (280 irreducible k-points) on 4 vCPUs (Intel Xeon).", "Together these used 5.2 vCPU-minutes."]}}